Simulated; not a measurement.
{"formula": "Sc3IrB7", "space_group": "Cmcm", "property": "orbital make-up of the electronic states", "method": {"name": "r²SCAN, with Löwdin's projections of the states", "program": "our DFT code", "known_error": "In our tests on 61 crystals, our DFT code and VASP agreed within 0.05 eV on a centre and 1 point on a share nine times in ten, but another choice of orbitals often changes a share by 10 to 60% of itself, and typically moves a centre by 0.1 eV, or by 0.3 for an early metal's d and 0.7 for a metal's p."}, "notes": ["Our DFT code projects the states on free atoms' orbitals, made orthogonal by Löwdin's method, and our own script averages over energy, so counts and shares are approximate.", "A shell's centre is the mean energy of the middle 80% of its filled states, over all its element's atoms, and its marks are the means around their 10% and 90% points. Its count includes its share of the bonds, so a formally empty shell has one too.", "Energies are from the Fermi level, and states are counted down to −12 eV, or −17 for Sc 3d and B 2p. A shell may have gaps between its marks, so its centre is a mean and needn't be a level. Weight in a distant band can pull a mark far out, and the centre too.", "Densities of states are of both spins, and are converged to about 5%, except beside narrow peaks and in dips. Those at the Fermi level are averaged over about 0.1 eV, so beside a steep edge they take in its tail.", "The rest of the states lies in shells that aren't named, such as most elements' outer s, or in no orbital, as between the atoms. Most metals' empty p shells aren't projected on, so their neighbours' counts and shares take in part of that weight.", "The d shell of Sc is wide enough to take in part of the neighbours' states, so its weight in the filled states and at the Fermi level can be too high.", "These states are calculated without spin–orbit coupling, which would split Ir 5d."], "structure": {"cell": {"a": 3.335, "b": 14.902, "c": 9.017}, "sites": [["Sc", "4c", 0, 0.2506, 0.25], ["Sc", "8f", 0, 0.1082, 0.5568], ["Ir", "4c", 0, 0.0511, 0.25], ["B", "4c", 0, 0.4435, 0.25], ["B", "8f", 0, 0.272, 0.5328], ["B", "8f", 0, 0.3657, 0.6505], ["B", "8f", 0, 0.4836, 0.5936]], "relaxed_in": "r²SCAN", "starting_structure": "a calculated one from the Alexandria database"}, "values": {"filled_shells": {"Sc 3d": {"electrons_per_atom": 1.9, "centre_eV": -2.99, "lower_mark_eV": -8.2, "upper_mark_eV": -0.3}, "Ir 5d": {"electrons_per_atom": 7.5, "centre_eV": -5.16, "lower_mark_eV": -8.9, "upper_mark_eV": -2.3}, "B 2p": {"electrons_per_atom": 2.6, "centre_eV": -4.93, "lower_mark_eV": -9.8, "upper_mark_eV": -2.0}}, "states_at_the_fermi_level_per_eV_per_atom": 0.22, "mean_states_per_eV_per_atom_in_ranges_from_the_fermi_level": {"−1.5 to 0 eV": 0.18, "−0.3 to 0 eV": 0.23, "0 to 0.3 eV": 0.27, "0 to 1.5 eV": 0.28}, "shares_at_the_fermi_level_percent": {"Sc 3d": 59, "B 2p": 21, "Ir 5d": 15, "the rest": 5}, "states_at_the_fermi_level_per_eV_per_atom_of_its_element": {"Sc 3d": 0.48, "Ir 5d": 0.36, "B 2p": 0.075}}, "ground_state": {"method": "r²SCAN", "program": "our DFT code", "energy_above_hull_meV_per_atom": 51, "magnetic_order": "none"}, "notes_on_the_results": {"notes": ["Within 1.5 eV of the Fermi level the density of states, per eV and atom and averaged over about 0.1 eV, is highest (0.35) at −0.35 eV. Within 1.5 eV of the Fermi level it is lowest (0.11) at −1.25 eV."]}, "run_times": {"this_property": ["Our DFT code, r²SCAN single point with density of states (22 atoms, 484 k-points, 3,200-point k-mesh for the density of states): 71 s on 16 vCPUs (AMD EPYC)."]}}